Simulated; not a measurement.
{"formula": "Ga2O3", "crystal": "β-Ga2O3", "space_group": "C2/m", "property": "how much a point defect lowers the lattice thermal conductivity", "of": {"defect": "Hf on Ga's site", "site": "4i (0.3412, 0, 0.1853)", "charge": 1, "unpaired_electrons": 0, "guest's_distance_from_that_site_in_r²SCAN_Å": 0.06, "masses_amu": {"Hf": 178.5, "Ga": 69.7}, "1e20_per_cm3_as_percent_of_the_atoms": 0.11}, "series": ["Defects on Ga's site in β-Ga2O3, at a charge of +1, as scatterers of heat", "Hf on Ga's site in β-Ga2O3, at each charge, as a scatterer of heat", "Hf on Ga's site in different crystals, at a charge of +1, as a scatterer of heat"], "method": {"programs": "VASP 6.6.1 for the forces, phono3py 4.13 for three-phonon scattering and the Boltzmann equation, FourPhonon 1.3 for four-phonon scattering, and our own scripts for the sum over the three lowest branches, isotope scattering (by Tamura's formula), relaxations, force constants and T-matrix", "steps": ["The defect's spin and starting structure were taken from a separate search of ours in VASP, among several structures. By that search's energies in r²SCAN, set against HSE06's band edges, this is its stable charge for Fermi levels from 0 to 4.16 eV above the valence-band top, in a gap of 4.2 eV.", "It was relaxed in r²SCAN in supercells of 90 and 160 sites, and from r²SCAN's structure in HSE06 and in PBEsol in 90, each at that method's own lattice constants, in a uniform background charge. Its distances and stretching constants are given for the large supercell in r²SCAN, and for the small one in the other two.", "In each of those, force constants were calculated for the guest and its first neighbours, and for any far-moved or spin-bearing atoms and their neighbours, by moves of ±0.02 Å, with symmetry used for equivalent atoms. In r²SCAN's small supercell that was done for the nearest 16 atoms, out to about the second neighbours, and every method takes the outer ones' part from there. HSE06 and PBEsol take the change from the small supercell to the large one from r²SCAN. Further out, to about 9 Å, the change in the force constants comes from the defect's strain and the pure crystal's third-order constants.", "Each phonon's rate of scattering is the T-matrix's, which holds to all orders for one defect in an endless crystal (after Mingo and others, 2010). It's averaged over the defect's orientations, multiplied by the concentration, and added to the phonon's other rates. A rate that is given for a frequency is a weighted mean over the phonons within about 12% of it, each scaled to it as the fourth power (or within about 20% and as the square, for the pure crystal's). So near a sharp resonance it can be far from the rate at that very frequency. Mass and bonds interfere, so their separate parts don't add up to the whole. A resonance here is a frequency at which one scattering channel's phase shift rises through an odd multiple of π/2, where that channel scatters as strongly as it can. It may be sharp or very broad, and is counted only if the shift goes on by at least 0.1π before it falls back. The shifts are found with the crystal's spectrum smoothed over about 0.2% of its highest frequency, so a resonance that needs a sharper feature of that spectrum, such as a flat band's edge, isn't counted. In 200 tests on coarser grids of frequencies and wavevectors, 96% gave the same result within 3%. In the others the lowest resonance moved by up to 60%, or was found on only one grid.", "The pure crystal was relaxed in each method, at 0 K and with no thermal expansion. HSE06's was relaxed in r²SCAN with the hybrid's change in the forces and stress added, as found in a supercell of 90 atoms.", "Its harmonic force constants come from moving each atom by ±0.02 Å, in r²SCAN in a supercell of 160 atoms. HSE06's and PBEsol's are those, plus the method's own difference from r²SCAN in 90 atoms. Each supercell has one k-point, away from Γ, and a cutoff of 420 eV. The dipoles' long-range part has VASP's Born charges in PBEsol, and the electronic permittivity in r²SCAN from our DFT code. It's multiplied by 1.05 in HSE06 and 0.91 in PBEsol, as fitted to their distant force constants.", "Its third- and fourth-order constants were fitted to the forces in small, randomly shaken supercells, in r²SCAN and in PBEsol. HSE06 has no fit of its own. It takes r²SCAN's, with the third order multiplied by 0.99, the ratio of the two methods' cubic forces in one shaken supercell.", "The conductivity is the lattice's alone, with three-phonon, four-phonon and natural isotope scattering, and is a mean over directions unless one is named. Relaxation times were summed over a mesh of 2,990 wavevectors, except in the three lowest branches, which our own script summed over 6,000 distinct ones that crowd towards Γ. There the three- and four-phonon rates are interpolated, with the three-phonon ones near Γ calculated on meshes two and four times as fine. For longer waves than were calculated, both are taken to fall as the square of the frequency. What the full solution of the Boltzmann equation adds to the relaxation times' result was taken from a mesh of 126 wavevectors, and the tunnelling between branches was added."], "known_error": "This method missed our pass mark against measurements at 300 K. For 11 impurities that give few free carriers, r²SCAN's added thermal resistivity is typically off by a factor of 1.6, either way, where the mark was 1.5. The worst three are off by 2.5 to 3, and the conductivity itself typically by 22%. Of 21 pairs of their samples that differ clearly, 15 are in the right order. A twelfth impurity gave no result. No oxide is in that check. It's much worse for dopants that give free carriers. For five in Si, 3C-SiC and GaN, the measured added resistivity is typically four times r²SCAN's, and can be far more, probably because the carriers' own scattering is left out. So these values aren't those of a crystal with that many free carriers. The change in the force constants is cut off beyond the nearest atoms, in every method alike. Against r²SCAN's own forces for a frozen sound wave, on ten dopants, that put the bonds' part of the scattering off by about 10% in the middle of the acoustic band, and by a typical factor of 1.5 (2.7 at worst) at the lowest frequencies tested, either way. Against published calculations of 12 defects, r²SCAN's added resistivity is within 40% for nine. For three shallow dopants it's about two to four times smaller than theirs, which we haven't explained."}, "results": {"r²SCAN": {"mean_conductivity_at_300_K_without_free_carriers_W_per_m_K": {"pure": 19.0, "1e17 per cm³": 19.0, "1e18 per cm³": 18.9, "1e19 per cm³": 18.3, "1e20 per cm³": 15.1, "1e21 per cm³": 8.93}, "defects_per_cm3_that_lower_it_by": {"a tenth": 3.4e+19, "half": 8.1e+20}, "with_1e20_defects_per_cm3": {"fall_at_300_K_percent": 21, "added_thermal_resistivity_at_300_K_m_K_per_kW": 14, "conductivity_at_300_K_with_part_of_the_scattering_W_per_m_K": {"the change of mass alone": 16.3, "the change of the bonds alone": 17.6}, "other_conductivities_W_per_m_K": {"along a, at 300 K": {"pure": 14.1, "with_defects": 11.3}, "along b, at 300 K": {"pure": 24.5, "with_defects": 19.4}, "across a and b, at 300 K": {"pure": 18.6, "with_defects": 14.6}, "at 200 K": {"pure": 32.5, "with_defects": 23.0}, "at 400 K": {"pure": 13.6, "with_defects": 11.4}, "at 600 K": {"pure": 8.71, "with_defects": 7.76}, "with boundaries that limit free paths to 20 nm, at 300 K": {"pure": 6.17, "with_defects": 5.39}, "with boundaries that limit free paths to 100 nm, at 300 K": {"pure": 10.2, "with_defects": 8.15}, "with boundaries that limit free paths to 1000 nm, at 300 K": {"pure": 15.0, "with_defects": 11.5}}, "below_which_half_of_the_heat_is_carried_by_relaxation_times_at_300_K": {"frequency_THz": {"pure": 2.3}, "free_path_nm": {"pure": 79}}, "mean_scattering_rates_of_phonons_at_300_K_per_ns": {"1 THz": {"by_the_defects": 0.4, "by_their_mass_alone": 0.23, "by_their_bonds_alone": 0.081, "in_the_pure_crystal": 16}, "1.5 THz": {"by_the_defects": 3.3, "by_their_mass_alone": 1.5, "by_their_bonds_alone": 0.47, "in_the_pure_crystal": 36}, "2 THz": {"by_the_defects": 31, "by_their_mass_alone": 8.4, "by_their_bonds_alone": 2.3, "in_the_pure_crystal": 63}, "3 THz": {"by_the_defects": 97, "by_their_mass_alone": 77, "by_their_bonds_alone": 27, "in_the_pure_crystal": 130}, "4 THz": {"by_the_defects": 73, "by_their_mass_alone": 53, "by_their_bonds_alone": 52, "in_the_pure_crystal": 210}, "6 THz": {"by_the_defects": 45, "by_their_mass_alone": 26, "by_their_bonds_alone": 33, "in_the_pure_crystal": 320}}}, "lowest_resonance": {"frequency_THz": 2.4}, "the_guest's_neighbours": [{"to": "2 O", "distance_Å": 2.01, "stretching_constant_eV_per_Å2": 11.6}, {"to": "1 O", "distance_Å": 2.02, "stretching_constant_eV_per_Å2": 10.3}, {"to": "1 O", "distance_Å": 2.1, "stretching_constant_eV_per_Å2": 6.1}, {"to": "2 O", "distance_Å": 2.14, "stretching_constant_eV_per_Å2": 4.1}], "Ga's_neighbours_in_the_pure_crystal": [{"to": "3 O", "distance_Å": 1.95, "stretching_constant_eV_per_Å2": 6.1}, {"to": "1 O", "distance_Å": 2.01, "stretching_constant_eV_per_Å2": 3.3}, {"to": "2 O", "distance_Å": 2.08, "stretching_constant_eV_per_Å2": 1.2}], "principal_stiffnesses_against_moving_that_atom_alone_eV_per_Å2": {"Hf": [20.4, 26.3, 29.8], "Ga in the pure crystal": [13.7, 18.4, 19.8]}}, "HSE06": {"mean_conductivity_at_300_K_without_free_carriers_W_per_m_K": {"pure": 16.4, "1e17 per cm³": 16.4, "1e18 per cm³": 16.4, "1e19 per cm³": 16.0, "1e20 per cm³": 13.5, "1e21 per cm³": 8.33}, "defects_per_cm3_that_lower_it_by": {"a tenth": 4.3e+19, "half": "over 1e21"}, "with_1e20_defects_per_cm3": {"fall_at_300_K_percent": 18, "added_thermal_resistivity_at_300_K_m_K_per_kW": 13, "conductivity_at_300_K_with_part_of_the_scattering_W_per_m_K": {"the change of mass alone": 14.3, "the change of the bonds alone": 15.4}, "other_conductivities_W_per_m_K": {"along a, at 300 K": {"pure": 12.1, "with_defects": 10.1}, "along b, at 300 K": {"pure": 20.9, "with_defects": 17.2}, "across a and b, at 300 K": {"pure": 16.3, "with_defects": 13.2}, "at 200 K": {"pure": 27.7, "with_defects": 20.6}, "at 400 K": {"pure": 11.8, "with_defects": 10.2}, "at 600 K": {"pure": 7.61, "with_defects": 6.94}, "with boundaries that limit free paths to 20 nm, at 300 K": {"pure": 5.65, "with_defects": 5.02}, "with boundaries that limit free paths to 100 nm, at 300 K": {"pure": 9.04, "with_defects": 7.47}, "with boundaries that limit free paths to 1000 nm, at 300 K": {"pure": 13.1, "with_defects": 10.4}}, "below_which_half_of_the_heat_is_carried_by_relaxation_times_at_300_K": {"frequency_THz": {"pure": 2.2}, "free_path_nm": {"pure": 74}}, "mean_scattering_rates_of_phonons_at_300_K_per_ns": {"1 THz": {"by_the_defects": 0.35, "by_their_mass_alone": 0.23, "by_their_bonds_alone": 0.072, "in_the_pure_crystal": 21}, "1.5 THz": {"by_the_defects": 2.8, "by_their_mass_alone": 1.5, "by_their_bonds_alone": 0.43, "in_the_pure_crystal": 47}, "2 THz": {"by_the_defects": 22, "by_their_mass_alone": 8.6, "by_their_bonds_alone": 2.4, "in_the_pure_crystal": 82}, "3 THz": {"by_the_defects": 98, "by_their_mass_alone": 83, "by_their_bonds_alone": 22, "in_the_pure_crystal": 160}, "4 THz": {"by_the_defects": 80, "by_their_mass_alone": 54, "by_their_bonds_alone": 55, "in_the_pure_crystal": 280}, "6 THz": {"by_the_defects": 45, "by_their_mass_alone": 26, "by_their_bonds_alone": 31, "in_the_pure_crystal": 380}}}, "lowest_resonance": {"frequency_THz": 2.5}, "the_guest's_neighbours": [{"to": "2 O", "distance_Å": 2.01, "stretching_constant_eV_per_Å2": 11.4}, {"to": "1 O", "distance_Å": 2.02, "stretching_constant_eV_per_Å2": 10.0}, {"to": "1 O", "distance_Å": 2.1, "stretching_constant_eV_per_Å2": 6.3}, {"to": "2 O", "distance_Å": 2.14, "stretching_constant_eV_per_Å2": 4.1}], "Ga's_neighbours_in_the_pure_crystal": [{"to": "2 O", "distance_Å": 1.94, "stretching_constant_eV_per_Å2": 5.8}, {"to": "1 O", "distance_Å": 1.94, "stretching_constant_eV_per_Å2": 5.4}, {"to": "1 O", "distance_Å": 2.01, "stretching_constant_eV_per_Å2": 3.1}, {"to": "2 O", "distance_Å": 2.08, "stretching_constant_eV_per_Å2": 0.8}], "principal_stiffnesses_against_moving_that_atom_alone_eV_per_Å2": {"Hf": [20.9, 26.7, 30.1], "Ga in the pure crystal": [13.3, 17.4, 19.4]}}, "PBEsol": {"mean_conductivity_at_300_K_without_free_carriers_W_per_m_K": {"pure": 17.2, "1e17 per cm³": 17.2, "1e18 per cm³": 17.1, "1e19 per cm³": 16.6, "1e20 per cm³": 13.7, "1e21 per cm³": 8.07}, "defects_per_cm3_that_lower_it_by": {"a tenth": 3.4e+19, "half": 8e+20}, "with_1e20_defects_per_cm3": {"fall_at_300_K_percent": 21, "added_thermal_resistivity_at_300_K_m_K_per_kW": 15, "conductivity_at_300_K_with_part_of_the_scattering_W_per_m_K": {"the change of mass alone": 14.9, "the change of the bonds alone": 15.8}, "other_conductivities_W_per_m_K": {"along a, at 300 K": {"pure": 12.5, "with_defects": 10.0}, "along b, at 300 K": {"pure": 22.4, "with_defects": 17.8}, "across a and b, at 300 K": {"pure": 16.8, "with_defects": 13.2}, "at 200 K": {"pure": 29.1, "with_defects": 20.6}, "at 400 K": {"pure": 12.3, "with_defects": 10.4}, "at 600 K": {"pure": 7.93, "with_defects": 7.06}, "with boundaries that limit free paths to 20 nm, at 300 K": {"pure": 5.83, "with_defects": 5.1}, "with boundaries that limit free paths to 100 nm, at 300 K": {"pure": 9.48, "with_defects": 7.6}, "with boundaries that limit free paths to 1000 nm, at 300 K": {"pure": 13.8, "with_defects": 10.6}}, "below_which_half_of_the_heat_is_carried_by_relaxation_times_at_300_K": {"frequency_THz": {"pure": 2.2}, "free_path_nm": {"pure": 72}}, "mean_scattering_rates_of_phonons_at_300_K_per_ns": {"1 THz": {"by_the_defects": 0.52, "by_their_mass_alone": 0.27, "by_their_bonds_alone": 0.11, "in_the_pure_crystal": 18}, "1.5 THz": {"by_the_defects": 4.9, "by_their_mass_alone": 1.9, "by_their_bonds_alone": 0.66, "in_the_pure_crystal": 40}, "2 THz": {"by_the_defects": 60, "by_their_mass_alone": 11, "by_their_bonds_alone": 3.7, "in_the_pure_crystal": 70}, "3 THz": {"by_the_defects": 95, "by_their_mass_alone": 71, "by_their_bonds_alone": 44, "in_the_pure_crystal": 140}, "4 THz": {"by_the_defects": 62, "by_their_mass_alone": 48, "by_their_bonds_alone": 52, "in_the_pure_crystal": 230}, "6 THz": {"by_the_defects": 42, "by_their_mass_alone": 21, "by_their_bonds_alone": 33, "in_the_pure_crystal": 350}}}, "lowest_resonance": {"frequency_THz": 2.3}, "the_guest's_neighbours": [{"to": "2 O", "distance_Å": 2.01, "stretching_constant_eV_per_Å2": 11.5}, {"to": "1 O", "distance_Å": 2.02, "stretching_constant_eV_per_Å2": 10.3}, {"to": "1 O", "distance_Å": 2.1, "stretching_constant_eV_per_Å2": 6.1}, {"to": "2 O", "distance_Å": 2.14, "stretching_constant_eV_per_Å2": 4.0}], "Ga's_neighbours_in_the_pure_crystal": [{"to": "3 O", "distance_Å": 1.95, "stretching_constant_eV_per_Å2": 5.7}, {"to": "1 O", "distance_Å": 2.02, "stretching_constant_eV_per_Å2": 3.2}, {"to": "2 O", "distance_Å": 2.08, "stretching_constant_eV_per_Å2": 1.2}], "principal_stiffnesses_against_moving_that_atom_alone_eV_per_Å2": {"Hf": [19.5, 25.1, 28.6], "Ga in the pure crystal": [12.6, 16.7, 18.4]}}}, "agreement": "At 300 K, 1e20 of these defects per cm³ lower the mean conductivity by 21% in r²SCAN, 18% in HSE06 and 21% in PBEsol. So the methods agree closely on the added resistivity, whose largest value is 1.15 times the smallest. Beside that of the Ga that it replaces, the guest's mean stiffness is 48% higher in r²SCAN, 55% higher in HSE06 and 54% higher in PBEsol. In every method the change of mass alone scatters more than that of the bonds. The lowest resonance is at 2.4 THz in r²SCAN, 2.5 THz in HSE06 and 2.3 THz in PBEsol.", "structure": {"host": {"cell_in_Å": {"r²SCAN": {"a": 12.276, "b": 3.047, "c": 5.822, "β": 103.8}, "HSE06": {"a": 12.285, "b": 3.042, "c": 5.807, "β": 103.736}, "PBEsol": {"a": 12.273, "b": 3.049, "c": 5.811, "β": 103.733}}, "sites_in_r²SCAN": [["Ga", "4i", 0.0907, 0.0, 0.295], ["Ga", "4i", 0.3412, 0.0, 0.1853], ["O", "4i", 0.1647, 0.0, 0.6094], ["O", "4i", 0.1733, 0.0, 0.0629], ["O", "4i", 0.4963, 0.0, 0.7561]], "starting_structure": "a measured one from the Crystallography Open Database"}, "the_guest's_place_in_r²SCAN_as_fractions_of_the_cell": [0.344, 0.0, 0.195], "nearby_atoms_in_r²SCAN_in_Å_from_the_guest_with_x_along_a_and_y_in_the_plane_of_a_and_b": [["Hf", 0.0, 0.0, 0.0], ["O", -0.37, -1.59, 1.16], ["O", -0.37, 1.59, 1.16], ["O", 2.0, 0.0, 0.31], ["O", -1.97, 0.0, -0.74], ["O", 0.15, -1.54, -1.48], ["O", 0.15, 1.54, -1.48], ["Ga", -0.01, 3.11, -0.07], ["Ga", -0.01, -3.11, -0.07], ["Ga", -1.78, -1.55, -2.18], ["Ga", -1.78, 1.55, -2.18], ["O", 1.09, 0.0, 3.12], ["Ga", 0.11, -1.55, 2.96], ["Ga", 0.11, 1.55, 2.96], ["Ga", -3.33, 0.0, 0.57]]}, "notes": {"on all the methods": ["These values are for this defect alone, spread at random, with no clusters or precipitates. The higher concentrations may be far more than the crystal can dissolve.", "A charged defect comes with free carriers or with other defects that balance its charge, and their own scattering is left out, as is any heat that carriers conduct. For a shallow dopant, the free carriers can scatter more than the dopant does.", "The charge's pull on the ions is included only within the supercell. In 16 tests in r²SCAN, carrying it on to 11 Å by Coulomb's law typically raised the added resistivity by about 10% (from −4 to +21%), so it's probably a little low here, unless other charges screen that pull. The rates at the lowest frequencies typically rose by half, and at most nearly threefold, while some others fell. In 56 more tests it moved the lowest resonance by over 10% in about a tenth, and at most by a factor of two.", "Spin–orbit coupling is left out.", "In r²SCAN, the added resistivity at 1e20 per cm³ changes by 3.4% without the finest mesh of wavevectors, by relaxation times, and by 0.93% if the second neighbours' own force constants come from the strain alone.", "One of the pure crystal's shear moduli can be found from its long waves in two ways, which elasticity requires to agree. As speeds of sound, they differ by 8% in r²SCAN, probably from errors in the supercell's most distant force constants. ", "The pure crystal's own force constants and scattering rates were calculated once beforehand, in 1,291 core-hours, which the runs below leave out.", "VASP prints its BRMIX warning once in a charged cell's first, rough run, since that starts from neutral atoms' density. That one is harmless."]}, "run_times": ["r²SCAN relaxation in VASP, 2 runs (90 atoms): 279 to 1,659 s each on 16 vCPUs (AMD EPYC, Intel Xeon).", "r²SCAN force constants in VASP, 5 runs (90 atoms): 1,694 to 2,216 s each on 16 vCPUs (AMD EPYC, Intel Xeon).", "the change in the force constants, and the supercell's stability, 4 runs: 1 to 2 s each on 4 vCPUs (AMD EPYC, Intel Xeon).", "r²SCAN relaxation in VASP (160 atoms): 1,363 s on 32 vCPUs (Intel Xeon).", "r²SCAN force constants in VASP, 5 runs (160 atoms): 1,677 to 2,692 s each on 32 vCPUs (AMD EPYC, Intel Xeon).", "the T-matrix, and the Boltzmann equation in phono3py, 3 runs: 100 to 191 s each on 16 vCPUs (AMD EPYC).", "the scattering's phase shifts, for any resonances, 3 runs: 53 to 82 s each on 16 vCPUs (AMD EPYC, Intel Xeon).", "HSE06 relaxation in VASP (90 atoms): 1,870 s on 32 vCPUs (Intel Xeon).", "HSE06 force constants in VASP, 5 runs (90 atoms): 2,768 to 3,858 s each on 32 vCPUs (AMD EPYC, Intel Xeon).", "PBEsol relaxation in VASP (90 atoms): 318 s on 16 vCPUs (Intel Xeon).", "PBEsol force constants in VASP (90 atoms): 3,086 s on 16 vCPUs (AMD EPYC)."]}